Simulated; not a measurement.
{"formula": "Sc3SI4Br3", "space_group": "P3m1", "property": "relaxed structure and formation energy", "method": {"name": "r²SCAN+rVV10", "program": "our DFT code", "known_error": "On layered crystals in our tests, it missed measured formation enthalpies by 0.08 eV per atom and volumes by 1.9% on average. Its competing phases and elements may have used any of our builds. Put on one zero, their energies agreed within 0.13 meV per atom in nine of ten, but about one magnetic run in fifty ended in another state."}, "notes": ["A learned potential took the relaxation's first steps, and DFT finished it. No distortion of lower symmetry was looked for, except any that an order of spins or orbitals brings, so the crystal may be unstable against one.", "The values with spin–orbit coupling rest on a further run, with no atom moved. All the others leave it out. In our tests on six compounds, our DFT code and VASP differed by 0.01 eV per atom on average in the coupling's effect on the formation energy.", "The hull is built from a list of measured and predicted phases of these elements, in the same method. Most of those were relaxed by a learned potential and then loosely by DFT, which in a few left the potential's cell as it was.", "In our tests the cohesive energies of 22 transition metals missed by 0.4 eV per atom on average, and a compound carries its elements' errors in proportion.", "A label such as I1 counts that element's sites, in the structure's order.", "Our list of phases has no other structure of this formula, so none was compared.", "The gap of a halide in r²SCAN+rVV10 is typically 25 to 35% too narrow, by our tests.", "With spin–orbit coupling a gap in r²SCAN+rVV10 is usually too narrow, so it needn't be nearer the real one than the gap without."], "values": {"formation_energy_eV_per_atom": -1.71, "energy_above_hull_meV_per_atom": 36, "cohesive_energy_eV_per_atom": 4.07, "band_gap_eV": 1.95, "gap_is_direct": true, "least_direct_gap_eV": 1.95, "density_g_per_cm3": 4.24, "volume_Å3_per_atom": 32.52, "magnetic_order": "none", "formation_energy_with_spin_orbit_eV_per_atom": -1.699, "band_gap_with_spin_orbit_eV": 1.71, "least_direct_gap_with_spin_orbit_eV": 1.71, "dimensions_of_bonding": 2, "is_polar": true, "nearest_neighbours_Å": {"Sc–S": 2.49, "Sc–Br": 2.66, "Sc–I": 2.88}, "neighbours": {"Sc": "1 S at 2.49 Å, 2 Br at 2.66 Å and 3 I (2 at 2.88 and 1 at 3.00 Å) [ScSBr₂I₃ octahedron, angles 87 to 95°]", "S": "3 Sc at 2.49 Å", "I1": "3 Sc at 3.00 Å", "I2": "2 Sc at 2.88 Å (96° apart)", "Br": "2 Sc at 2.66 Å (87° apart)"}, "shortest_distances_of_other_pairs_Å": {"Sc–Sc": 3.65}, "lowest_mixture_of_other_formulas": [{"formula": "ScBr3", "space_group": "R-3", "share_of_atoms": 0.364, "formation_energy_eV_per_atom": -1.954, "structure_is_by_analogy": true}, {"formula": "ScI3", "space_group": "R-3", "share_of_atoms": 0.364, "formation_energy_eV_per_atom": -1.437, "structure_is_by_analogy": true}, {"formula": "ScSI", "space_group": "Pmmn", "share_of_atoms": 0.273, "formation_energy_eV_per_atom": -1.88, "structure_is_from": "Alexandria"}], "energy_above_that_mixture_meV_per_atom": 36}, "structure": {"cell": {"a": 7.929, "c": 6.571}, "sites": [["Sc", "3d", 0.1535, 0.8465, 0], ["S", "1a", 0, 0, 0.2007], ["I", "1b", "1/3", "2/3", 0.7395], ["I", "3d", 0.5017, 0.4983, 0.2445], ["Br", "3d", 0.8405, 0.1595, 0.7609]], "relaxed_in": "r²SCAN+rVV10", "before_relaxation": {"source": "a calculated one from the Open Quantum Materials Database", "space_group": "P3m1", "cell": {"a": 8.008, "c": 7.119}, "sites": [["Sc", "3d", 0.1536, 0.8464, 0], ["S", "1a", 0, 0, 0.1835], ["I", "1b", "1/3", "2/3", 0.753], ["I", "3d", 0.4998, 0.5002, 0.2289], ["Br", "3d", 0.8405, 0.1595, 0.7796]]}}, "notes_on_the_results": {"notes": ["Through its 1 S, 3 I and 2 Br, Sc shares edges with 4 Sc.", "The strongest bonds, judged by their lengths, form layers, and the shortest contact between those is I–I at 3.99 Å.", "The formation energy is relative to hcp Sc (ferromagnetic in r²SCAN+rVV10, unlike the real metal; the moments lower that metal by about 40 meV per Sc atom), orthorhombic S₈, solid I₂ and solid Br₂.", "No moments survive from a start with parallel spins.", "The band gap is direct, at Γ. The conduction bands are as low at A, to within 0.01 eV."]}, "run_times": {"relaxation_and_ground_state": ["The learned potential PET-MAD, first guess at the structure, which DFT may not use (11 atoms): 8 s on 4 vCPUs (AMD EPYC).", "Our DFT code, r²SCAN+rVV10 single point, 2 runs (11 atoms): 12 s (18 k-points) and 23 s (36 k-points, spin-polarised) on 4 vCPUs (Intel Xeon).", "Our DFT code, r²SCAN+rVV10 relaxation (11 atoms, 36 k-points, 7 steps): 30 s on 4 vCPUs (Intel Xeon).", "Our DFT code, r²SCAN+rVV10 relaxation (11 atoms, 150 k-points, 2 steps): 21 s on 16 vCPUs (Intel Xeon).", "Our DFT code, r²SCAN+rVV10 single point with band energies (11 atoms, 36 k-points, bands at 51 k-points): 12 s on 16 vCPUs (Intel Xeon).", "Our DFT code, r²SCAN+rVV10 single point with band energies (11 atoms, 36 k-points, bands at 26 k-points): 29 s on 4 vCPUs (Intel Xeon).", "Our DFT code, r²SCAN+rVV10+SOC single point with band energies, 2 runs (11 atoms, 18 k-points): 9 s (bands at 6 k-points) and 17 s (with a search for the band edges over many further k-points) on 16 vCPUs (Intel Xeon).", "Together these used 23 vCPU-minutes."]}}